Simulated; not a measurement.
{"formula": "Ti2CS", "space_group": "P6_3/mmc", "property": "relaxed structure and ground state", "method": {"name": "revPBE+D3", "program": "dft", "in_general": "The crystal is relaxed with density functional theory in a plane-wave PAW code, using revPBE+D3, with spin. That is revPBE, a GGA functional, with the D3(BJ) correction for dispersion forces. DFT starts from a learned potential's guess (PET-MAD or PET-OMat) where that lies near the starting structure, and from the starting structure too where the guess goes far. A few collinear magnetic orders are tried wherever a moment survives, and the relaxation keeps the starting symmetry unless such an order lowers it. All this is at 0 K, for perfectly ordered crystals, without zero-point energy, spin–orbit coupling or a Hubbard U."}, "values": {"volume_Å3_per_atom": 11.82, "density_g_per_cm3": 4.91, "formation_energy_eV_per_atom": -1.434, "band_gap_eV": 0.0, "magnetic_order": "none"}, "structure": {"cell": {"a": 3.141, "c": 11.07}, "sites": [["Ti", "4f", "1/3", "2/3", 0.6002], ["C", "2a", 0, 0, 0], ["S", "2c", "1/3", "2/3", 0.25]], "relaxed_in": "revPBE+D3", "starting_structure": "a measured one from the Crystallography Open Database", "before_relaxation": {"space_group": "P6_3/mmc", "cell": {"a": 3.21, "c": 11.2}, "sites": [["Ti", "4f", "1/3", "2/3", 0.599], ["C", "2a", 0, 0, 0], ["S", "2c", "1/3", "2/3", 0.25]]}}, "measured": ["Measured at an unlisted temperature: a = 3.210 Å and c = 11.200 Å (Wyckoff, Crystal Structures, volume 1, 1963; COD 9008971). The relaxed volume is 5.4% smaller. In the measured cell, the relaxed fractional coordinates put every atom within 0.02 Å of its measured place."], "notes_on_the_results": {"notes": ["Relaxed Ti₂CS: space group P6_3/mmc, 8 atoms in the primitive cell, 11.82 Å³ per atom, 4.91 g/cm³", "Neighbours: Ti has 3 C at 2.13 Å, 3 S at 2.46 Å and 10 Ti (3 at 2.87, 6 at 3.14 and 1 at 3.32 Å) [TiC₃S₃ octahedron, angles 79 to 95°]. C has 6 Ti at 2.13 Å. S has 6 Ti at 2.46 Å.", "Formation energy: −1.434 eV per atom, from ω-Ti (space group P6/mmm; revPBE+D3 puts this form 19 meV per atom lower than hcp Ti), graphite (space group P6_3/mmc) and orthorhombic S₈ (space group Fddd).", "Magnetism: no moments. No lower state came from starting with parallel spins.", "Band gap (revPBE+D3): none, so it is a metal. Its electrons could fill whole bands, but these overlap the next by at least 0.97 eV. The density of states at the Fermi level, averaged over about 0.1 eV, is 0.22 per eV per atom."]}, "run_times": {"this_calculation": ["revPBE+D3 single point, 5 runs (8 atoms): from 3 s (484 k-points, light settings) to 13 s (484 k-points, spin-polarised, light settings) on 4 vCPUs (Intel Xeon), summing to 32 s.", "revPBE+D3 relaxation (8 atoms, 576 k-points, 7 steps): 32 s on 4 vCPUs (Intel Xeon).", "revPBE+D3 single point with band energies (8 atoms, 588 k-points, bands at 204 k-points): 9 s on 4 vCPUs (Intel Xeon).", "s-dftd3, D3 dispersion energies at several volumes (8 atoms): 1 s on 4 vCPUs (Intel Xeon).", "Together these used 4.9 vCPU-minutes."]}}